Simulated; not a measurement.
{"material": "Fm-3m ZrN(100) on P-62m TaN(11-20)", "family": "joints between two conductors", "design": {"substrate": "TaN", "film": "ZrN", "fit": 1}, "method": "One abrupt interface between two stoichiometric slabs in vacuum, at 0 K, with the film strained to the substrate. Indices are on the axes of each space group's standard setting. Each crystal was relaxed beforehand in r²SCAN+rVV10 in VASP. The learned potential PET-MAD ranked its faces and endings, and with D3 chose the arrangement, and but for magnetic metals and some other magnets set the film's thinning and inner displacements and each slab's far face, which DFT holds as they are. r²SCAN+rVV10 in our DFT code (PAW, 480 eV, dipole correction) relaxed up to 6 Å on each side of the interface, and the same atoms of each slab alone, for up to three pairs of endings. The values are those of the pair with the highest work of separation less the cost of its two cuts, which is the potential's less what the bare slabs gain in DFT. That pair's bare substrate is then looked up in a table, made once beforehand, of the slabs that this library's calculations relaxed for the same cut of that face. The lowest in the same cell and on the same k-mesh is taken, unless one on another mesh, or in a smaller cell that tiles this one, is clearly lower. Any with more paired anions is passed over. The table's slab is run as it stands, in this cell and on this k-mesh, and here it's 0.43 J/m² lower than the search's own. So the work of separation, the substrate's bare levels and the contact potential are that slab's. The bare film is the search's own, and may not be its lowest.", "check_against_measurements": {"summary": "The works were compared with published values for 30 pairs. The 6 pairs of solid elements, whose values rest on estimated surface energies, were 0.27 J/m² off (root mean square), but the 24 of a metal on a carbide, nitride or boride, mostly measured as liquid drops and then raised by 28% (the median by which the solid metals' calculated surface energies exceed their liquids' measured surface tensions), were 1.3 J/m² too high on average, and their differences hardly beat predicting none (1.15 against 1.26 J/m²). The work functions of 41 faces, nearly all of elements, were 0.31 eV off, and 0.11 eV too low on average. Works between other compounds, and the distance, are unchecked. About a fifth of the library was added after this comparison: most of its magnets, ordered alloys and semimetals, every crystal of over 24 atoms, and those with Pr, Nd or a noble gas.", "properties": {"work of separation": {"bar": "missed, with an error in a change of 1.18 J/m², against a bar of 0.45 and 1.44 for predicting no change", "least_change_taken_as_resolved": "1.45 J/m²"}, "contact potential": {"bar": "missed, with an error in a change of 0.41 eV, against a bar of 0.30 and 0.82 for predicting no change", "least_change_taken_as_resolved": "0.45 eV"}}}, "warnings": ["Nothing tests how far the two crystals would react in time, or whether this interface could be grown. Other faces, endings or oxygen contents can give very different values."], "caution": "Some of these results are doubtful; see the notes after them.", "substrate": {"formula": "TaN", "space_group": "P-62m", "lattice_lengths_A": [5.193, 5.193, 2.905], "face": "(11-20)", "cells_in_the_ending": 1, "outer_planes_before_relaxing": "N₂, N at 0.5 Å, Ta₃ at 1.0 Å, N₂ at 2.6 Å", "on_the_relaxed_bare_face": "each element's outermost atom lies at a depth of 0.0 Å for N and 0.6 Å for Ta", "bare_work_function_eV": 5.08}, "film": {"formula": "ZrN", "space_group": "Fm-3m", "lattice_lengths_A": [4.58, 4.58, 4.58], "face": "(100)", "cells_in_the_ending": 1, "outer_planes_before_relaxing": "ZrN, ZrN at 2.3 Å", "on_the_relaxed_bare_face": "each element's outermost atom lies at a depth of 0.0 Å for N and 0.2 Å for Zr", "note": "The lattice lengths are the unstrained crystal's, and the bare levels the strained film's.", "bare_work_function_eV": 2.06}, "fit": "8 cells of ZrN(100) on 3 of TaN(11-20), with [010] along [0001], in 78.4 Å² and 186 atoms; the film is strained by −1.8% and −4.9% in the plane and +1.2% along its normal", "values": {"work_of_separation_J_per_m2": 2.69, "shortest_distance_across_A": 2.14, "contact_potential_eV": -3.01}, "standard_errors": {}, "definitions": {"work_of_separation_J_per_m2": "The energy to part the interface into two relaxed slabs, with the film still strained.", "shortest_distance_across_A": "The shortest distance between an atom of the substrate and one of the film.", "contact_potential_eV": "The film's work function less the substrate's, on the bare faces that join."}, "search": ["the learned potential PET-MAD, with D3's dispersion, relaxed 32 placings, and has a work of separation of 2.90 J/m² for this one, against its own bare slabs", "TaN ends, before relaxing and in one cell of its face, in N₂, N at 0.5 Å, Ta₃ at 1.0 Å, N₂ at 2.6 Å", "ZrN ends, before relaxing and in one cell of its face, in ZrN, ZrN at 2.3 Å"], "other_endings": [], "bonding": "shortest distance across 2.14 Å (Zr–N, the film's atom first); contacts within 1.17 times their covalent radii and 0.7 Å of both atoms' shortest: Zr–N 16.6 per nm² at 2.14–2.85 Å, Zr–Ta 3.8 per nm² at 2.99–3.19 Å", "structure": {"cell_A": [[8.715, 0.0, 0.0], [0.0, 8.994, 0.0], [0.0, 0.0, 40.32]], "symbols": "Ta Ta Ta N N N Ta Ta Ta N N N Ta Ta Ta N N N Ta Ta Ta N N N Ta Ta Ta N N N Ta Ta Ta N N N Ta Ta Ta N N N Ta Ta Ta N N N Ta Ta Ta N N N Ta Ta Ta N N N Ta Ta Ta N N N Ta Ta Ta N N N Ta Ta Ta N N N Ta Ta Ta N N N Ta Ta Ta N N N Zr N Zr N Zr N Zr N Zr N Zr N Zr N Zr N Zr N Zr N Zr N Zr N Zr N Zr N Zr N Zr N Zr N Zr N Zr N Zr N Zr N Zr N Zr N Zr N Zr N Zr N Zr N Zr N Zr N Zr N Zr N Zr N Zr N Zr N Zr N Zr N Zr N Zr N Zr N Zr N Zr N Zr N Zr N Zr N Zr N Zr N Zr N Zr N", "substrate_atoms": 90, "positions_from_the_learned_potential_A": [[0.0, 0.01, 7.39], [1.45, 6.02, 7.74], [1.45, 3.0, 7.75], [0.0, 4.51, 7.65], [8.71, 7.41, 8.58], [0.0, 1.61, 8.59], [8.71, 4.5, 10.02], [1.46, 1.49, 10.19], [1.45, 7.51, 10.19], [0.0, 0.0, 10.75], [0.0, 2.79, 11.13], [0.0, 6.21, 11.13], [0.0, 0.0, 12.75], [1.45, 6.0, 12.75], [1.45, 3.0, 12.75], [0.0, 4.5, 13.3], [0.0, 7.23, 13.77], [0.0, 1.77, 13.77], [0.0, 4.49, 15.34], [1.46, 1.49, 15.36], [1.45, 7.49, 15.36], [8.71, 8.99, 15.96], [0.03, 2.73, 16.34], [8.71, 6.24, 16.35], [8.69, 8.94, 18.01], [1.44, 6.03, 17.93], [1.46, 2.97, 17.95], [8.71, 4.5, 18.66], [8.63, 7.11, 18.97], [0.0, 1.74, 18.93], [2.91, 0.01, 7.39], [4.36, 6.02, 7.74], [4.36, 3.0, 7.75], [2.91, 4.51, 7.65], [2.9, 7.41, 8.58], [2.91, 1.61, 8.59], [2.9, 4.5, 10.02], [4.36, 1.49, 10.19], [4.36, 7.51, 10.19], [2.91, 0.0, 10.75], [2.91, 2.79, 11.13], [2.91, 6.21, 11.13], [2.9, 0.0, 12.75], [4.36, 6.0, 12.75], [4.36, 3.0, 12.75], [2.9, 4.5, 13.3], [2.9, 7.23, 13.77], [2.9, 1.77, 13.77], [2.9, 4.49, 15.34], [4.36, 1.49, 15.36], [4.36, 7.49, 15.36], [2.91, 8.99, 15.98], [2.91, 2.75, 16.36], [2.89, 6.25, 16.34], [2.92, 0.05, 18.03], [4.34, 6.05, 17.89], [4.38, 3.02, 17.94], [2.91, 4.47, 18.66], [2.88, 7.27, 18.93], [2.98, 1.87, 18.99], [5.81, 0.01, 7.39], [7.26, 6.02, 7.74], [7.26, 3.0, 7.75], [5.81, 4.51, 7.65], [5.81, 7.41, 8.58], [5.81, 1.61, 8.59], [5.81, 4.5, 10.02], [7.26, 1.49, 10.19], [7.26, 7.51, 10.19], [5.81, 0.0, 10.75], [5.81, 2.79, 11.13], [5.81, 6.21, 11.13], [5.81, 0.0, 12.75], [7.26, 6.0, 12.75], [7.26, 3.0, 12.75], [5.81, 4.5, 13.3], [5.81, 7.23, 13.77], [5.81, 1.77, 13.77], [5.81, 4.49, 15.33], [7.26, 1.49, 15.35], [7.26, 7.49, 15.35], [5.81, 8.99, 15.94], [5.8, 2.74, 16.34], [5.81, 6.24, 16.34], [5.82, 8.98, 17.99], [7.24, 5.96, 17.92], [7.28, 2.93, 17.86], [5.81, 4.49, 18.69], [5.82, 7.14, 18.94], [5.83, 1.82, 18.94], [4.82, 3.34, 32.69], [7.0, 3.34, 32.93], [4.82, 5.58, 30.47], [4.82, 3.33, 30.51], [4.82, 3.34, 28.18], [2.64, 3.34, 28.18], [4.82, 5.58, 25.86], [4.82, 3.34, 25.86], [4.83, 3.34, 23.44], [4.83, 5.58, 23.51], [4.91, 5.64, 20.67], [4.82, 3.38, 21.27], [0.46, 3.34, 32.69], [2.64, 3.34, 32.93], [0.46, 5.58, 30.47], [0.46, 3.33, 30.51], [0.46, 3.34, 28.18], [7.0, 3.34, 28.18], [0.46, 5.58, 25.86], [0.46, 3.34, 25.86], [0.46, 3.35, 23.46], [0.46, 5.59, 23.5], [0.4, 5.58, 20.72], [0.45, 3.37, 21.3], [2.64, 1.09, 32.69], [4.82, 1.09, 32.93], [2.64, 3.33, 30.47], [2.64, 1.09, 30.51], [2.64, 1.09, 28.18], [0.46, 1.09, 28.18], [2.64, 3.34, 25.86], [2.64, 1.09, 25.86], [2.65, 1.09, 23.53], [2.64, 3.34, 23.49], [2.67, 3.38, 20.76], [2.62, 1.05, 21.4], [4.82, 7.83, 32.69], [7.0, 7.83, 32.93], [4.82, 1.09, 30.47], [4.82, 7.83, 30.51], [4.82, 7.83, 28.18], [2.64, 7.83, 28.18], [4.82, 1.09, 25.86], [4.82, 7.83, 25.86], [4.84, 7.83, 23.49], [4.82, 1.1, 23.51], [4.75, 1.1, 20.73], [4.82, 7.85, 21.34], [7.0, 1.09, 32.69], [0.46, 1.09, 32.93], [7.0, 3.33, 30.47], [7.0, 1.09, 30.51], [7.0, 1.09, 28.18], [4.82, 1.09, 28.18], [7.0, 3.34, 25.86], [7.0, 1.09, 25.86], [6.99, 1.09, 23.47], [7.0, 3.34, 23.52], [6.93, 3.27, 20.65], [6.99, 1.09, 21.33], [0.46, 7.83, 32.69], [2.64, 7.83, 32.93], [0.46, 1.09, 30.47], [0.46, 7.83, 30.51], [0.46, 7.83, 28.18], [7.0, 7.83, 28.18], [0.46, 1.09, 25.86], [0.46, 7.83, 25.86], [0.45, 7.83, 23.53], [0.45, 1.1, 23.47], [0.48, 1.13, 20.98], [0.48, 7.86, 21.38], [2.64, 5.58, 32.69], [4.82, 5.58, 32.93], [2.64, 7.83, 30.47], [2.64, 5.58, 30.51], [2.64, 5.58, 28.18], [0.46, 5.58, 28.18], [2.64, 7.83, 25.86], [2.64, 5.58, 25.86], [2.64, 5.57, 23.49], [2.65, 7.82, 23.48], [2.64, 7.78, 21.08], [2.65, 5.57, 21.32], [7.0, 5.58, 32.69], [0.46, 5.58, 32.93], [7.0, 7.83, 30.47], [7.0, 5.58, 30.51], [7.0, 5.58, 28.18], [4.82, 5.58, 28.18], [7.0, 7.83, 25.86], [7.0, 5.58, 25.86], [7.0, 5.58, 23.44], [7.0, 7.83, 23.52], [7.04, 7.85, 20.68], [7.0, 5.55, 21.26]], "relaxed_positions_A": [[0.0, 0.01, 7.39], [1.45, 6.02, 7.74], [1.45, 3.0, 7.75], [0.0, 4.51, 7.65], [8.71, 7.41, 8.58], [0.0, 1.61, 8.59], [8.71, 4.5, 10.02], [1.46, 1.49, 10.19], [1.45, 7.51, 10.19], [0.0, 0.0, 10.75], [0.0, 2.79, 11.13], [0.0, 6.21, 11.13], [0.0, 0.0, 12.75], [1.45, 6.0, 12.75], [1.45, 3.0, 12.75], [0.0, 4.5, 13.3], [0.0, 7.23, 13.77], [0.0, 1.77, 13.77], [0.0, 4.49, 15.34], [1.45, 1.49, 15.35], [1.45, 7.5, 15.34], [8.71, 8.99, 15.94], [0.0, 2.73, 16.35], [8.71, 6.25, 16.34], [8.71, 8.94, 18.0], [1.44, 6.01, 17.91], [1.46, 2.99, 17.93], [8.72, 4.51, 18.61], [8.66, 7.08, 18.96], [-0.01, 1.79, 18.89], [2.91, 0.01, 7.39], [4.36, 6.02, 7.74], [4.36, 3.0, 7.75], [2.91, 4.51, 7.65], [2.9, 7.41, 8.58], [2.91, 1.61, 8.59], [2.9, 4.5, 10.02], [4.36, 1.49, 10.19], [4.36, 7.51, 10.19], [2.91, 0.0, 10.75], [2.91, 2.79, 11.13], [2.91, 6.21, 11.13], [2.9, 0.0, 12.75], [4.36, 6.0, 12.75], [4.36, 3.0, 12.75], [2.9, 4.5, 13.3], [2.9, 7.23, 13.77], [2.9, 1.77, 13.77], [2.9, 4.5, 15.33], [4.36, 1.5, 15.35], [4.36, 7.51, 15.34], [2.9, 9.0, 15.95], [2.9, 2.74, 16.35], [2.9, 6.27, 16.33], [2.91, 0.05, 18.01], [4.35, 6.02, 17.89], [4.36, 3.01, 17.92], [2.9, 4.48, 18.6], [2.91, 7.2, 18.89], [2.96, 1.9, 18.97], [5.81, 0.01, 7.39], [7.26, 6.02, 7.74], [7.26, 3.0, 7.75], [5.81, 4.51, 7.65], [5.81, 7.41, 8.58], [5.81, 1.61, 8.59], [5.81, 4.5, 10.02], [7.26, 1.49, 10.19], [7.26, 7.51, 10.19], [5.81, 0.0, 10.75], [5.81, 2.79, 11.13], [5.81, 6.21, 11.13], [5.81, 0.0, 12.75], [7.26, 6.0, 12.75], [7.26, 3.0, 12.75], [5.81, 4.5, 13.3], [5.81, 7.23, 13.77], [5.81, 1.77, 13.77], [5.81, 4.5, 15.33], [7.26, 1.49, 15.35], [7.26, 7.49, 15.35], [5.81, 8.99, 15.92], [5.81, 2.73, 16.34], [5.81, 6.26, 16.33], [5.81, 8.97, 17.98], [7.25, 5.96, 17.92], [7.26, 2.96, 17.92], [5.79, 4.51, 18.63], [5.82, 7.11, 18.95], [5.82, 1.83, 18.91], [4.85, 3.33, 32.7], [7.03, 3.33, 32.94], [4.85, 5.57, 30.49], [4.85, 3.32, 30.52], [4.85, 3.33, 28.19], [2.67, 3.33, 28.19], [4.85, 5.58, 25.87], [4.85, 3.33, 25.87], [4.83, 3.33, 23.5], [4.85, 5.58, 23.46], [4.94, 5.63, 20.79], [4.83, 3.38, 21.28], [0.49, 3.33, 32.7], [2.67, 3.33, 32.94], [0.49, 5.57, 30.49], [0.49, 3.32, 30.52], [0.49, 3.33, 28.19], [7.03, 3.33, 28.19], [0.49, 5.58, 25.87], [0.49, 3.33, 25.87], [0.5, 3.33, 23.48], [0.49, 5.57, 23.48], [0.41, 5.57, 20.78], [0.51, 3.37, 21.3], [2.67, 1.08, 32.7], [4.85, 1.08, 32.94], [2.67, 3.32, 30.49], [2.67, 1.08, 30.52], [2.67, 1.08, 28.19], [0.49, 1.08, 28.19], [2.67, 3.33, 25.87], [2.67, 1.08, 25.87], [2.67, 1.08, 23.5], [2.67, 3.33, 23.47], [2.71, 3.35, 20.83], [2.66, 1.06, 21.39], [4.85, 7.82, 32.7], [7.03, 7.82, 32.94], [4.85, 1.08, 30.49], [4.85, 7.82, 30.52], [4.85, 7.82, 28.19], [2.67, 7.82, 28.19], [4.85, 1.08, 25.87], [4.85, 7.82, 25.87], [4.85, 7.83, 23.46], [4.85, 1.08, 23.51], [4.8, 1.1, 20.7], [4.83, 7.83, 21.33], [7.03, 1.08, 32.7], [0.49, 1.08, 32.94], [7.02, 3.32, 30.49], [7.03, 1.08, 30.52], [7.03, 1.08, 28.19], [4.85, 1.08, 28.19], [7.03, 3.33, 25.87], [7.03, 1.08, 25.87], [7.02, 1.05, 23.49], [7.03, 3.32, 23.39], [6.99, 3.26, 21.08], [7.03, 1.06, 21.33], [0.49, 7.82, 32.7], [2.67, 7.82, 32.94], [0.49, 1.08, 30.49], [0.49, 7.82, 30.52], [0.49, 7.82, 28.19], [7.03, 7.82, 28.19], [0.49, 1.08, 25.87], [0.49, 7.82, 25.87], [0.49, 7.82, 23.49], [0.49, 1.08, 23.5], [0.52, 1.1, 20.85], [0.5, 7.83, 21.38], [2.67, 5.57, 32.7], [4.85, 5.57, 32.94], [2.67, 7.82, 30.49], [2.67, 5.57, 30.52], [2.67, 5.58, 28.19], [0.49, 5.58, 28.19], [2.67, 7.82, 25.87], [2.67, 5.58, 25.87], [2.67, 5.58, 23.46], [2.67, 7.82, 23.48], [2.65, 7.8, 20.92], [2.68, 5.56, 21.3], [7.03, 5.57, 32.7], [0.49, 5.57, 32.94], [7.02, 7.82, 30.49], [7.03, 5.57, 30.52], [7.03, 5.58, 28.19], [4.85, 5.58, 28.19], [7.03, 7.82, 25.87], [7.03, 5.58, 25.87], [7.03, 5.59, 23.51], [7.02, 7.82, 23.51], [7.06, 7.85, 20.68], [7.04, 5.56, 21.3]], "largest_force_eV_per_A": 0.055}, "notes_on_the_results": {"warnings": ["Alone, the slab of TaN has rearranged, moving an atom of Ta by 1.5 Å. Its bare levels are that slab's, and the work is measured against it.", "The method joins the film to the table's slab again only where under 0.5 J/m² of work is left, so this joined cell is the search's own, and may not be the lowest. A lower one would have a higher work, and could have another line-up and dipole.", "The comparison with measurements had each search's own bare slabs and joined cell, so it doesn't test a work that is found this way."]}, "run_times": ["structure search with the learned potential PET-MAD and D3 (186 atoms): 239 s on 16 vCPUs (AMD EPYC).", "r²SCAN+rVV10 relaxation of a slab in our DFT code, 3 runs (90 to 186 atoms): 80 to 528 s each on 16 vCPUs (AMD EPYC, Intel Xeon).", "r²SCAN+rVV10 single point of a slab in our DFT code, 3 runs (90 to 186 atoms): 63 to 602 s each on 16 vCPUs (Intel Xeon).", "r²SCAN+rVV10 single point of the table's slab in our DFT code (90 atoms): 218 s on 16 vCPUs (Intel Xeon)."]}